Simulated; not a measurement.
{"formula": "Ni2InTe", "space_group": "Pbcm", "property": "Bader charges", "method": {"name": "r²SCAN, with Bader's analysis of the density", "program": "our DFT code", "known_error": "In our tests on over 100 crystals, our DFT code's and VASP's mean charges of an element differed by 0.01 e in the median, and by about 0.3 e at most, in perchlorates, where our DFT code's match a calculation with all the electrons."}, "notes": ["Sites are numbered by element in the order of the structure's list, and are given only where an element's atoms differ by 0.05 e or more.", "A Bader charge is not an oxidation state: in a salt it's usually smaller, and in an alloy it also counts how the atoms share the space.", "Our own script averages the atoms' charges, and gives any maximum of the density on a bond between two like atoms of a non-metal or metalloid to those atoms.", "Electrons between the atoms, as in an electride, count as an atom's unless the density has a maximum there.", "The values leave out spin–orbit coupling."], "values": {"mean_charges_e": {"Ni": -0.19, "In": 0.46, "Te": -0.09}, "charges_of_unlike_sites_e": {"Ni1": -0.09, "Ni2": -0.28}, "mean_basin_volumes_Å3": {"Ni": 13.5, "In": 19.5, "Te": 23.3}}, "structure": {"cell": {"a": 7.994, "b": 6.809, "c": 5.12}, "sites": [["Ni", "4c", 0.1104, 0.25, 0], ["Ni", "4c", 0.6369, 0.25, 0], ["In", "4d", 0.3824, 0.0944, 0.25], ["Te", "4d", 0.1358, 0.5727, 0.25]], "relaxed_in": "r²SCAN", "starting_structure": "a calculated one from the Alexandria database"}, "ground_state": {"method": "r²SCAN", "program": "our DFT code", "energy_above_hull_meV_per_atom": 56, "magnetic_order": "none"}, "run_times": {"this_property": ["Our DFT code, r²SCAN single point with Bader charges (16 atoms, 320 k-points): 25 s on 16 vCPUs (AMD EPYC)."]}}